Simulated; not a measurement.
{"formula": "V2MoMn3B4", "space_group": "Amm2", "property": "magnetocrystalline anisotropy and orbital moments", "method": {"name": "r²SCAN with spin–orbit coupling, in the projected form, by second variation, summed by tetrahedra, without the spins' canting", "program": "dft", "known_error": "On 20 ferromagnetic metals in our tests, given their measured structures and orders, it had the measured easy direction for 16 and the anisotropy constant within a factor of two for 10, but another order can reverse its sign. r²SCAN has no unique form for spins that can tilt. On 60 random magnets with small cells, in the DFT code but with smearing, older PAW data and coarser k-meshes, the spin–orbit part in its multicollinear form, which we trust less, differed from the projected form's by a median of 21%, and had the other sign for 6."}, "notes": ["The anisotropy is for 0 K, and includes the dipolar energy. We haven't tested the orbital moments against measurements.", "An element's sites are numbered as they come in the structure.", "The remaining notes are on the crystal's structure and ground state.", "r²SCAN can give a metal moments that are too large, or that the real one lacks, and can choose the wrong order."], "caution": "Some of these results are doubtful; see the notes after them.", "structure": {"cell": {"a": 3.069, "b": 8.03, "c": 7.887}, "sites": [["V", "4d", 0, 0.1776, 0], ["Mo", "2a", 0, 0, 0.3263], ["Mn", "2a", 0, 0, 0.6813], ["Mn", "4e", 0.5, 0.2471, 0.7519], ["B", "2b", 0.5, 0, 0.1084], ["B", "2b", 0.5, 0, 0.8846], ["B", "4e", 0.5, 0.1135, 0.5105]], "relaxed_in": "r²SCAN", "starting_structure": "a calculated one, made by putting other elements into a structure from the Materials Project or the Crystallography Open Database and relaxing it with the learned potential PET-OMat"}, "values": {"anisotropy_constant_MJ_per_m3": 0.026, "anisotropy_energy_meV_per_magnetic_atom": 0.0052, "easy_axis": "a", "hard_axis": "c", "direction_is_clear_of_the_k_point_error": false, "spin_magnetisation_T": 0.72, "orbital_moments_μB": {"spins along a": {"V": -0.012, "Mn1": 0.014, "Mn2": 0.016}, "spins along b": {"V": -0.012, "Mn1": 0.009, "Mn2": 0.013}}}, "ground_state": {"method": "r²SCAN", "program": "dft", "energy_above_hull_meV_per_atom": 34, "magnetic_order": "ferrimagnetic"}, "notes_on_the_results": {"notes": ["Spin–orbit coupling is added to the collinear state by second variation. In r²SCAN the spin moments within atomic spheres are V −0.47, Mn1 2.33, Mn2 2.37, B2 −0.04, B3 −0.05 μB. The magnetic atoms are taken to be those of Mn1 and Mn2.", "The easiest direction comes out as a. Spins along b cost 0.0052 meV per magnetic atom more, and along c, the hardest, 0.0130. The barrier between the first two is K = 0.0258 MJ/m³, to within about 0.0365 from the k-points and how they are summed. K is too near its error, so which direction is easier isn't settled.", "In meV per magnetic atom, the energy along b less that along a is made of +0.0027 from spin–orbit coupling in second variation with smearing, +0.0029 from removing the smearing and −0.0003 from the dipolar fields between the atoms (without a sample's shape). Half the change in each element's spin–orbit energy is V −0.0047, Mo −0.0097, Mn +0.0164, B +0.0002. That splits what two elements cause together equally between them, and would add up to the first part if second order were exact. The shares leave out what removing the smearing adds, so they are at best a rough guide to which element causes the anisotropy.", "Orbital moments are means over a site's atoms, projected on orthogonalised (Löwdin) atomic orbitals, in second variation, and positive where parallel to the atom's spin.", "The anisotropy field 2|K|/M would be 0.090 T and the hardness 0.25, but no field, magnetic hardness or energy product is given as a value, since K's sign isn't settled.", "The elements' parts nearly cancel, so second variation may be far off a self-consistent result.", "The dipolar part is summed over the spin density of the run without spin–orbit coupling. It leaves out each atom's field on itself, taking an atom to be all the points that lie nearest to it. With touching spheres as the atoms, it would be −0.0015 meV per magnetic atom, in place of −0.0003.", "In its projected form, r²SCAN sees the spin density only along the direction that is being tested, so a tilt of the spins away from that direction has no exchange field. Symmetry lets the spins cant when they lie along some of these directions. The projected form leaves out the energy of that canting, which can exceed the whole anisotropy, and reverse its sign.", "The finest k-mesh has 3,456 points. The directions' energies are summed on it by tetrahedra, which have no smearing but converge more slowly with the k-mesh. The density, the spin and orbital moments and the elements' shares have a Gaussian smearing of 0.1 eV. The PAW data and the cutoff, of 528 eV, are the defaults of the DFT code."]}, "run_times": {"this_property": ["r²SCAN single point (10 atoms, 432 k-points, spin-polarised): 44 s on 4 vCPUs (Intel Xeon).", "NumPy and SciPy, dipolar sum over the spin density: 5 s on 4 vCPUs (Intel Xeon).", "r²SCAN single point with force-theorem magnetic anisotropy, continued from the converged state (10 atoms, 432 k-points, 3,456-point k-mesh for the non-self-consistent bands, spin-polarised): 6.1 min on 4 vCPUs (Intel Xeon).", "Together these used 28 vCPU-minutes."]}}